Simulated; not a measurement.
{"formula": "AlPSe2S2", "space_group": "P1", "property": "effective masses", "method": {"name": "r²SCAN+rVV10 without spin–orbit coupling or phonons, as the bare bands' conductivity masses, averaged over each edge's carriers at 300 K", "program": "The DFT code and BoltzTraP2 26.3.1", "known_error": "In our tests against HSE06 with spin–orbit coupling, r²SCAN's mean masses were 8% off for the electrons of 12 semiconductors and 13% off for the holes of nine, which were mostly too light."}, "notes": ["A carrier's mass is the harmonic mean over directions.", "The distance to the next band is the least at one k-point, among the states within 0.1 eV of the edge.", "Coordinates of k are in the reciprocal axes of the conventional cell.", "The remaining notes are on the crystal's structure and ground state.", "The gap in r²SCAN+rVV10 is typically 20 to 30% too narrow, by our tests."], "values": {"electron_mass_mₑ": 0.72, "electron_masses_by_direction_mₑ": {"at 16° from the normal to the ab plane": 0.51, "at 6° from a": 0.87, "at 16° from b": 0.92}, "electron_density_of_states_mass_mₑ": 0.73, "effective_density_of_conduction_states_at_300_K_per_cm3": 1.6e+19, "conduction_bottom_at": "zone-boundary point k = (0, 0, 0.5)", "distance_to_the_next_conduction_band_eV": 1.35, "hole_mass_mₑ": 1.1, "hole_masses_by_direction_mₑ": {"at 15° from c": 0.81, "at 11° from [1−10]": 0.91, "at 23° from [111]": 3.0}, "hole_density_of_states_mass_mₑ": 1.5, "effective_density_of_valence_states_at_300_K_per_cm3": 4.6e+19, "valence_top_at": "zone-boundary point k = (0.5, −0.5, 0)", "distance_to_the_next_valence_band_eV": 0.47}, "structure": {"cell": {"a": 5.668, "b": 5.675, "c": 5.921, "alpha": 117.32, "beta": 117.57, "gamma": 90.34}, "sites": [["Al", "1a", 0, 0, 0], ["P", "1a", 0.2356, 0.759, 0.4996], ["Se", "1a", 0.3574, 0.4114, 0.2444], ["Se", "1a", 0.5937, 0.1232, 0.7558], ["S", "1a", 0.1418, 0.6549, 0.7442], ["S", "1a", 0.8985, 0.8562, 0.2539]], "relaxed_in": "r²SCAN+rVV10", "starting_structure": "a calculated one from the Open Quantum Materials Database"}, "ground_state": {"method": "r²SCAN+rVV10", "program": "dft", "energy_above_hull_meV_per_atom": 13, "magnetic_order": "none"}, "run_times": {"this_property": ["r²SCAN+rVV10 single point with band energies, 5 runs (6 atoms, 4×4×4 k-mesh): from 8 s (bands at 290 k-points) to 10 s (bands at 320 k-points) on 16 vCPUs (AMD EPYC), summing to 44 s.", "BoltzTraP2, band interpolation and Boltzmann transport (6 atoms, 3 bands, 714 irreducible k-points): 12 s on 4 vCPUs (Intel Xeon).", "Together these used 13 vCPU-minutes."]}}